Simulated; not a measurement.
{"formula": "LaB3O6", "space_group": "C2/c", "property": "point defect", "of": {"defect": "Mg on La's site"}, "method": {"name": "r²SCAN supercell at one k-point, searched from several starting structures in PBEsol, corrected for its size, and set against HSE06's band edges", "program": "VASP 6.6.1, with our DFT code for the band edges and the permittivity, and pydefect 0.10.1 for the correction", "known_error": "Twenty-four acceptors' levels were 0.26 eV from measured ones on average, and mostly too deep, and localised holes were up to 0.8 eV too deep; formation energies were 0.5 eV off for Schottky and Frenkel pairs, nearly all in halides, and a like calculation of neutral oxygen vacancies was 0.8 eV off."}, "notes": ["Charges from +1 to −1 were calculated, in a supercell of 80 atoms whose images lie 9.9 Å apart. There, at one mean-value k-point, away from Γ, VASP relaxed nine defect structures with PBEsol, and then, with r²SCAN, the best at each charge that the defect held. A relaxation stops, often at its first step in the second functional, once it is predicted to gain under 4 meV more in the first or 8 meV in the second, and that gain is counted. One that runs out of steps may have up to 50 meV left. The size correction (after Kumagai and Oba) uses a static permittivity of 8.1 to 9.5 by axis.", "The remaining notes are on the crystal's structure and ground state.", "The gap in r²SCAN is typically 20 to 30% too narrow, by our tests."], "caution": "Some of these results are doubtful; see the notes after them.", "structure": {"cell": {"a": 9.943, "b": 8.177, "c": 6.515, "beta": 127.09}, "sites": [["La", "4e", 0, 0.1994, 0.25], ["B", "4e", 0, 0.7784, 0.25], ["B", "8f", 0.2264, 0.4304, 0.08], ["O", "8f", 0.1029, 0.3123, 0.9893], ["O", "8f", 0.1062, 0.1142, 0.7163], ["O", "8f", 0.2012, 0.4162, 0.4957]], "relaxed_in": "r²SCAN", "starting_structure": "a measured one from the Crystallography Open Database"}, "values": {"host_band_gap_eV": 7.39, "stable_charges": [0, -1], "further_charges_may_be_stable": true, "transition_levels": [{"charges": "0/-1", "above_valence_band_eV": 1.69, "below_conduction_band_eV": 5.7, "kind": "hole localised at the defect"}], "formation_energy_with_fermi_level_at_valence_band_top_eV": {"+1": 3.98, "0": 3.05, "-1": 4.74}, "formation_energy_with_fermi_level_in_mid_gap_eV": 1.04, "growth_for_these_energies": {"favours_the_defect": "most", "chemical_potentials_from_elements_at_0_K_eV": {"Mg": -5.41, "La": -8.5}, "in_equilibrium_with": ["the phases into which the crystal would decompose, in its place", "O₂ gas at 1000 K and 1 bar", "solid LaBO₃ from the Materials Project", "solid La₄B₁₄O₂₇ from the Materials Project", "solid LaMgB₅O₁₀ from the Materials Project"]}, "unpaired_electrons": {"0": 1, "-1": 0}, "capture_of_a_carrier": {"charge_before": 0, "captures": "electron", "zero_phonon_line_eV": 5.7, "relaxation_energy_eV": 1.38, "mean_phonon_energy_meV": 95, "huang_rhys_factor": null, "classical_barrier_to_nonradiative_capture_eV": 3.37, "emission_peak_if_radiative_eV": 4.32, "emission_width_at_300_K_eV": 0.87}}, "ground_state": {"method": "r²SCAN", "program": "our DFT code", "energy_above_hull_meV_per_atom": 7, "magnetic_order": "none"}, "notes_on_the_results": {"notes": ["Aligned by the mean electrostatic potential, HSE06's valence-band top lies 0.85 eV below r²SCAN's, and its conduction-band bottom 1.03 eV above r²SCAN's, whose gap is 5.52 eV with the supercell's settings. Unless it is said below, a deep level stays put while those edges move, so its depth changes by that edge's shift.", "At the level (0/−1) the hole is localised on a single O (one with 1 B, 1 La and 1 Mg neighbours). Its energy is taken from the orbital that it empties, in the distorted cell with that orbital filled, since r²SCAN would spread it out, and moves with the valence-band top from r²SCAN to HSE06. It isn't known whether the defect can turn positive, since no starting structure put a second hole into the first one's distortion.", "At a charge of −1, it has 5 O at 2.00 to 2.55 Å, where La had 10 O at 2.42 to 2.83 Å (of which 5 O are now 2.84 to 3.58 Å away), and lies 0.7 Å off the site. At a charge of 0 the defect has the localised hole. 78% of its orbital is on one O, with 15% in all on two more O nearby. The first O's bond to B, of 1.33 Å, lengthens by 0.02 Å, its bond to La, of 2.44 Å, lengthens by 0.12 Å, and its bond to Mg, of 2.46 Å, lengthens by 0.86 Å. The O moves 0.30 Å out of the plane of those three.", "These energies put the crystal 7 meV per atom above its competing phases of other formulas, which is within the functional's error, so it is taken as level with them, which narrows the chemical potentials' range or fixes them.", "At a charge of 0 the defect can capture an electron from the conduction-band bottom, which frees 5.70 eV. The atoms then move, by 6.7 amu^½ Å in mass-weighted distance, and give 1.38 eV to phonons, so the emission peaks at 4.32 eV. Of that relaxation, 0.43 eV is the correction for the cell's size, mostly for the ions' polarisation beyond it. The motion and its forces are only those within the cell. By the forces that set off that motion, the phonons' mean energy is 95 meV, and so the Huang–Rhys factor is 15. That makes the band 0.85 eV wide at half its height in the cold, and 0.87 eV at 300 K. The two states' parabolas cross 3.4 eV up, which is the classical barrier to capture without light. Any error in HSE06's gap passes into these energies. Stiff modes rule the phonons' mean energy, and far softer ones the atoms' motion, so that Huang–Rhys factor can't be trusted. In our tests in GaN, this method's emission peaks were 0.15 to 0.9 eV too low.", "Much of the conduction-band bottom lies on La, whose 4f levels r²SCAN misplaces, so the defect's levels are less sure than usual.", "By this method a hole also traps itself in the perfect crystal, by 0.64 eV, so no more than the rest of its depth binds it to the defect.", "O₂ is taken as no richer than at 1000 K and 1 bar, and all else is at 0 K. With the Fermi level less than 2.65 eV below the conduction-band bottom its energy is below zero, so it would form until it had pushed the Fermi level back.", "Only the nearest neighbours are listed, so longer bonds may be left out. HSE06 often makes so wide a gap too narrow, by a few tenths of an eV or, in the widest, by over 2 eV, so levels may lie further from one edge or both than is given, and one just inside the true gap may be missed. The edges' error also passes into the formation energies of charged states, and of those with a shallow or localised carrier.", "Another form of this crystal is 5 meV per atom lower, so this one may be unstable to a distortion that this supercell can't hold."]}, "run_times": {"this_property": ["Our DFT code, r²SCAN single point (20 atoms, 48 k-points): 12 s on 4 vCPUs (AMD EPYC).", "Our DFT code, HSE06 single point with band energies (20 atoms, 3×3×3 k-mesh, bands at 2 k-points): 50 s on 16 vCPUs (AMD EPYC).", "Our DFT code, r²SCAN single point with band energies (20 atoms, 100 k-points, bands at 4 k-points): 13 s on 4 vCPUs (AMD EPYC).", "Our DFT code, r²SCAN DFPT Γ-point phonons, permittivity and Born charges with their ground state (20 atoms, 48 k-points, further k-points of its own for the field's response): 25 s on 16 vCPUs (AMD EPYC).", "pydefect, finite-size charge corrections, 16 runs: 2 to 4 s each on 4 vCPUs (AMD EPYC), summing to 44 s.", "Its runs, timed or not, include those on the perfect crystal, and any on an element, but not those behind its hull of competing phases."]}}